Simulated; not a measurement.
{"material": "amorphous Si₅₇Sr₂₂Zr₁₅Al₆ oxide", "nominal_atomic_percent": {"Al": 2.18, "O": 63.64, "Si": 20.73, "Sr": 8.0, "Zr": 5.45}, "how_its_cells_were_made": "The learned potential PET-MAD-S 1.6 cooled 6 melts of about 100 atoms (starting temperature 4000 to 4200 K) at 89 to 92 K/ps, with its pressure corrected to DFT's, to 45% of their starting temperature, and then to 300 K in a few ps. VASP, in r²SCAN+rVV10 without spin, then relaxed each glass's atoms and volume at 0 K. Springs kept the hot anions from pairing. So fast a quench leaves more disorder than a real glass has, and the composition may really crystallise or unmix.", "cells": 6, "density": {"method": "The volume that VASP's r²SCAN+rVV10 gave after the learned potential's quench.", "known_error": "It was 4% from the measured density (root mean square) in 45 oxide glasses and dense films.", "g_per_cm3": 3.34}, "thermal_conductivity": {"method": "Calculated by the harmonic theory of Allen and Feldman, in r²SCAN+rVV10 without spin, by our plane-wave PAW DFT code. That relaxed each cell's atoms again at its volume, to 0.003 eV/Å, and found its force constants by perturbation theory, at 500 eV and Γ. They were interpolated to 4×4×4 wavevectors, with the long-ranged forces of the Born charges. A mode's diffusivity sums its couplings to the others by the heat flux, and we gave that sum's delta function a Gaussian's standard deviation of 1.3 meV, which is four spacings of the lower half of the modes. The modes have Bose–Einstein statistics, and the structure is frozen at every temperature. Anharmonicity, the long free paths of sound waves, any electrons' heat and a film's interfaces are left out.", "known_error": "It usually reads low, and it failed its check on films. For about 55 bulk oxide glasses at room temperature, it gave a median 0.8 of the measured value, and 0.65 to 1.1 for eight in ten. About a quarter of those were measured as diffusivities, which we multiplied by our own heat capacities. For 19 oxide and nitride films the median was 0.8 too, but that range was 0.5 to 1.6, and it predicted the changes between one laboratory's films no better than assuming none. In–Zn and In–Ga–Zn oxides read 0.45 to 0.75, and no oxide of Hf or Zr could be checked. Other temperatures are nearly unchecked, and the cold values can be much lower still, as Si₃N₄'s was at 100 K.", "numerical_tests": "In tests on three to fourteen oxide cells each, other k-points, a higher cutoff or HSE06 moved the value at 300 K by under 2%. Twice the atoms moved Al₂O₃'s by 2%, and SiO₂'s by −1 ± 8%. VASP's force constants, with our own sum, agreed within 3% in two cells.", "cautions": ["Some of these results are doubtful; see the notes after them."], "at_300_k_w_per_m_k": 0.679, "its_standard_error_over_the_cells": 0.02, "by_cell_at_300_k_w_per_m_k": {"1": 0.719, "2": 0.696, "3": 0.628, "4": 0.646, "5": 0.642, "6": 0.744}, "thermal_diffusivity_at_300_k_mm2_per_s": 0.352, "by_temperature_w_per_m_k": {"100 K": 0.379, "150 K": 0.498, "200 K": 0.578, "250 K": 0.636, "300 K": 0.679, "400 K": 0.739, "500 K": 0.776, "600 K": 0.8}, "notes_on_the_results": {"cautions": ["In cells 1 and 2, some interpolated modes away from Γ are imaginary, and are left out."]}}, "minimum_thermal_conductivity": {"method": "Cahill and Pohl's formula, for comparison, with the speeds of sound from Voigt's averages of VASP's r²SCAN+rVV10 elastic constants. For those a learned potential proposed how the ions follow a strain.", "known_error": "For about 75 oxides and nitrides, the value at 300 K was a median 1.0 times the measured one, and 0.7 to 1.6 for eight in ten. Such cells' Young's moduli average about a fifth under the measured ones, so the speeds are probably a tenth low.", "longitudinal_and_transverse_speeds_km_per_s": [5.03, 2.78], "at_300_k_w_per_m_k": 0.9, "at_high_temperature_w_per_m_k": 1.0}, "thermodynamics": {"method": "Our harmonic sums over the same r²SCAN+rVV10 modes of our DFT code, at constant volume.", "known_error": "They weren't checked against measurements. They leave out anharmonicity, expansion, the glass transition and the configurational entropy.", "heat_capacity_j_per_g_k": {"100 K": 0.239, "150 K": 0.353, "200 K": 0.445, "250 K": 0.518, "300 K": 0.578, "400 K": 0.664, "500 K": 0.721, "600 K": 0.759}, "vibrational_entropy_at_300_k_j_per_k_and_mole_of_atoms": 17.4, "zero_point_energy_mev_per_atom": 88.3}, "vibrations": {"method": "Our sums over the same harmonic r²SCAN+rVV10 modes and Allen–Feldman diffusivities of our DFT code, with the cells pooled. A participation ratio is 1 where all atoms share a mode's energy equally.", "known_error": "They weren't checked against measurements. In four cells of various glasses, VASP's wavenumbers agreed within about 5 cm⁻¹ (root mean square). So small a cell describes the lowest band poorly, and overstates a localised mode's participation ratio.", "columns": ["per cent of the modes", "their mean diffusivity in mm²/s", "per cent of the conductivity at 300 K", "their mean participation ratio at Γ", "per cent of the infrared intensity at Γ, by the Born charges of every cell"], "by_wavenumber_per_cm": {"0 to 100": [8.9, 0.647, 24.3, 0.23, 0.8], "100 to 200": [15.8, 0.468, 30.5, 0.36, 3.0], "200 to 300": [13.5, 0.325, 16.8, 0.42, 4.5], "300 to 400": [12.3, 0.264, 11.1, 0.39, 7.1], "400 to 500": [11.4, 0.254, 8.5, 0.39, 11.1], "500 to 600": [7.4, 0.184, 3.5, 0.29, 5.8], "600 to 700": [4.6, 0.146, 1.4, 0.23, 5.2], "700 to 800": [4.9, 0.141, 1.1, 0.2, 6.1], "800 to 900": [3.7, 0.072, 0.3, 0.09, 10.1], "900 to 1000": [7.3, 0.159, 1.1, 0.16, 22.8], "1000 to 1100": [6.8, 0.214, 1.1, 0.17, 16.4], "1100 to 1200": [3.1, 0.205, 0.4, 0.09, 6.8], "1200 to 1300": [0.2, 0.085, 0.0, 0.03, 0.5]}}, "dielectric_response": {"method": "Perturbation theory in r²SCAN+rVV10 by our DFT code, on a shifted 2×2×2 mesh, with the ions' part from the harmonic modes at Γ. One soft mode can dominate that part in a cell, so these are medians over every cell.", "known_error": "These weren't themselves checked against measurements. In 356 oxide cells both constants were a median 2% above those of a method in VASP, whose static constant erred by about 25% against measured oxides. That one was 1.6 to 1.8 times too high for five of nine films with much La or Zr, and only 0.4 to 0.6 of the four highest measured constants, those of Nb₂O₅, SrTa₂O₆, LaLuO₃ and a bismuth borate.", "electronic_dielectric_constant": 2.74, "static_dielectric_constant": 8.24, "mean_born_charges_e": {"Al": 2.71, "O": -1.83, "Si": 3.23, "Sr": 2.47, "Zr": 4.49}}, "run_times": ["r²SCAN+rVV10 relaxation, perturbation theory with a field and Allen–Feldman sums in our DFT code, 6 runs (99 to 102 atoms): 438 to 533 s each on 16 vCPUs (AMD EPYC)."]}